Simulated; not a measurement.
{"formula": "NiHfBr6", "space_group": "P-31c", "property": "refractive index and optical absorption", "method": {"name": "r²SCAN+U+rVV10 by independent particles, moved to HSE06's gap, without excitons, local fields, phonons or spin–orbit coupling", "program": "dft", "known_error": "We have no test on magnets, and in our tests on 54 other crystals with direct gaps over 1.2 eV, it missed the refractive index measured below the gap by 3% on average."}, "notes": ["In a magnet one shift for all transitions is crude, and those within an ion's own shell, which colour many such crystals, are missing. Local fields would lower the index and the absorption most for light polarised perpendicular to its layers. In our tests on four layered semiconductors, that index less the one within the layers was 0.2 to 0.6 too high, so a large birefringence may be half the real one, and a small one many times too small or of the wrong sign.", "Spin–orbit coupling, which is left out, narrows the band gap by an estimated 0.13 eV, and may move the onsets by as much.", "The onsets share the error of HSE06's gap. In our tests on 44 magnetic insulators of 3d metals, HSE06 missed the measured gap, mostly an edge of absorption, by 0.7 eV on average, and was usually too wide.", "Coordinates of k are in the reciprocal axes of the conventional cell.", "The remaining notes are on the crystal's structure and ground state.", "In our tests on five chlorides and bromides, the gap in r²SCAN with a U was up to 1.5 eV too narrow.", "With spin–orbit coupling a gap in r²SCAN+U+rVV10 is usually too narrow, so it needn't be nearer the real one than the gap without.", "r²SCAN+U+rVV10 can choose the wrong magnetic order, or give one to a crystal that really has none."], "values": {"refractive_index_at_long_wavelengths": 2.06, "electronic_permittivity": 4.23, "refractive_index_at_589_nm": 2.13, "refractive_index_at_589_nm_by_polarisation": {"across c": 2.16, "along c": 2.09}, "birefringence_at_long_wavelengths": 0.055, "birefringence_at_589_nm": 0.068, "abbe_number": 18, "onset_of_direct_absorption_at_1_per_μm_eV": 3.75, "onset_above_band_gap_eV": 0.04, "onset_of_direct_absorption_at_10_per_μm_eV": 3.9, "direct_absorption_at_589_nm_per_μm": 0, "efficiency_of_an_ideal_solar_cell_0.5_μm_thick_by_direct_absorption_percent": 0.4}, "structure": {"cell": {"a": 6.492, "c": 12.44}, "sites": [["Ni", "2a", 0, 0, 0.25], ["Hf", "2c", "1/3", "2/3", 0.25], ["Br", "12i", 0.0135, 0.3284, 0.13]], "relaxed_in": "r²SCAN+U+rVV10 (U = 2.4 eV on Ni)", "starting_structure": "a calculated one, made by putting other elements into a structure from the Materials Project or the Crystallography Open Database and relaxing it with the learned potential PET-OMat"}, "ground_state": {"method": "r²SCAN+U+rVV10", "program": "dft", "energy_above_hull_meV_per_atom": 0, "magnetic_order": "antiferromagnetic"}, "notes_on_the_results": {"notes": ["Every transition is moved up by 0.91 eV, which makes the least direct gap 3.72 eV, as in HSE06. That is also its band gap, to within 0.02 eV.", "The transition across r²SCAN+U+rVV10's least direct gap, at a point near k = (0.15, 0.15, 0.19), is weak: its Kane energy 2|p|²/m is 0.03 eV, as a mean over polarisations (0.04 across c and 0.01 along c). No transition at that point up to 3.0 eV higher has a mean Kane energy of 1 eV.", "The polarisations' onsets lie close together: their spread, from where one reaches 1 per μm to where all do, is 0.01 eV.", "Up to 11 eV, the mean ε₂, smoothed by 0.1 eV, has peaks of 5.8 at 5.0 eV, 4.7 at 7.4 eV, 4.8 at 9.0 eV and 5.2 at 9.9 eV."]}, "run_times": {"this_property": ["HSE06 single point with band energies (16 atoms, 32 k-points, bands at 6 k-points, spin-polarised): 3.8 min on 16 vCPUs (Intel Xeon).", "r²SCAN+U+rVV10 single point with independent-particle optics (16 atoms, 108 k-points, 187 bands, k·p interpolation between the k-points, spin-polarised): 2.1 min on 16 vCPUs (Intel Xeon).", "r²SCAN+U+rVV10 single point with independent-particle optics (16 atoms, 108 k-points, 1 k-point for the optics, 55 empty bands, spin-polarised): 65 s on 16 vCPUs (Intel Xeon).", "Together these used 1.9 vCPU-hours."]}}